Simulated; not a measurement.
{"formula": "WMo2Te6", "space_group": "P3m1", "property": "Seebeck coefficient against doping and temperature", "of": {"carriers": "holes"}, "method": {"name": "Boltzmann equation at a constant relaxation time, on r²SCAN's bands with spin–orbit coupling and without rVV10", "program": "The DFT code and BoltzTraP2 26.3.1", "known_error": "In our tests on 18 doped crystals with gaps under 1 eV in r²SCAN, it missed 76 measured coefficients by 24 μV/K in the median, and nine in ten by under 100. Our checks add no k-points between the lines that a note describes, so a value can occasionally be off by several times what they show, above all where many bands cross near an edge, as in a supercell."}, "notes": ["Each mass is that of one parabolic band with as many holes and the same conductivity or Seebeck coefficient. Those are of the holes alone, and count the undoped crystal's own among them.", "While one sign of carrier conducts, the coefficient depends on how the relaxation time changes with energy, and not on its length. The second set of values has scattering in proportion to the density of states, which in doped crystals missed measurements by more, nearly always falling short, and sometimes had the wrong sign.", "Doping only moves the Fermi level in the static crystal's bands, which is crude at 10²¹ per cm³. Phonon drag and polarons are left out, and whether the crystal can be so doped or so heated isn't calculated.", "The remaining notes are on the crystal's structure and ground state.", "Without spin–orbit coupling, a narrow gap in r²SCAN+rVV10 of a compound of Sb, Te, Hg or Tl can be too wide as well as too narrow.", "With spin–orbit coupling a gap in r²SCAN+rVV10 is usually too narrow, so it needn't be nearer the real one than the gap without."], "caution": "Some of these results are doubtful; see the notes after them.", "structure": {"cell": {"a": 3.54, "c": 22.029}, "sites": [["W", "1a", 0, 0, 0], ["Mo", "1a", 0, 0, 0.3557], ["Mo", "1b", "1/3", "2/3", 0.6777], ["Te", "1a", 0, 0, 0.5962], ["Te", "1a", 0, 0, 0.7592], ["Te", "1b", "1/3", "2/3", 0.0816], ["Te", "1b", "1/3", "2/3", 0.2743], ["Te", "1b", "1/3", "2/3", 0.4372], ["Te", "1b", "1/3", "2/3", 0.9183]], "relaxed_in": "r²SCAN+rVV10", "starting_structure": "a calculated one from the Alexandria database"}, "values": {"net_doping_per_cm3": [1e+18, 1e+19, 1e+20, 1e+21], "seebeck_coefficient_microvolt_per_K": {"300 K": [404, 207, 46, 49], "600 K": [457, 281, 115, 92], "900 K": [68, 309, 194, 129]}, "seebeck_coefficient_with_scattering_by_density_of_states_microvolt_per_K": {"300 K": [389, 192, 18, -6], "600 K": [440, 245, 51, -29], "900 K": [346, 281, 96, -27]}, "seebeck_coefficient_by_axis_microvolt_per_K": {"a": {"300 K": [404, 207, 46, 48], "600 K": [459, 281, 115, 91], "900 K": [95, 313, 193, 128]}, "c": {"300 K": [329, 135, null, null], "600 K": [-401, 334, null, null], "900 K": [-615, -388, null, null]}}, "conductivity_over_relaxation_time_1e18_per_ohm_m_s": {"300 K": [0.053, 0.52, 3.8, 16], "600 K": [0.044, 0.42, 3.3, 16], "900 K": [0.15, 0.35, 2.6, 15]}, "conductivity_over_relaxation_time_by_axis_1e18_per_ohm_m_s": {"a": {"300 K": [0.08, 0.78, 5.7, 24], "600 K": [0.066, 0.63, 4.9, 23], "900 K": [0.22, 0.52, 3.9, 22]}, "c": {"300 K": [0.00021, 0.0016, 0.0054, null], "600 K": [0.00035, 0.0013, null, null], "900 K": [0.017, 0.0067, null, null]}}, "undoped_seebeck_coefficient_microvolt_per_K": {"300 K": 93, "600 K": 18, "900 K": -19}, "undoped_seebeck_coefficient_with_scattering_by_density_of_states_microvolt_per_K": {"300 K": 952, "600 K": 527, "900 K": 343}, "undoped_seebeck_coefficient_by_axis_microvolt_per_K": {"a": {"300 K": 230, "600 K": 64, "900 K": 11}, "c": {"300 K": -1360, "600 K": -800, "900 K": -611}}, "undoped_conductivity_over_relaxation_time_1e18_per_ohm_m_s": {"300 K": 5.7e-06, "600 K": 0.01, "900 K": 0.15}, "undoped_conductivity_over_relaxation_time_by_axis_1e18_per_ohm_m_s": {"a": {"300 K": 7.9e-06, "600 K": 0.014, "900 K": 0.21}, "c": {"300 K": 1.5e-06, "600 K": 0.0016, "900 K": 0.021}}, "undoped_carriers_of_each_sign_per_cm3": {"300 K": 61000000000000.0, "600 K": 1.4e+17, "900 K": 2.6e+18}, "fermi_level_below_the_valence_band_top_eV": {"300 K": [-0.07, 0.0, 0.14, 0.38], "600 K": [-0.18, -0.06, 0.11, 0.36], "900 K": [-0.24, -0.15, 0.05, 0.32]}, "conductivity_mass_in_electron_masses": {"300 K": [0.53, 0.54, 0.74, 1.7], "600 K": [0.65, 0.67, 0.87, 1.8], "900 K": [0.88, 0.9, 1.1, 1.9]}, "seebeck_mass_in_electron_masses": {"300 K": [0.5, 0.47, 0.33, 1.6], "600 K": [0.44, 0.44, 0.46, 1.6], "900 K": [0.55, 0.56, 0.66, 1.6]}, "highest_power_factor_over_relaxation_time_1e10_W_per_m_K2_s": {"300 K": 4.0, "600 K": 13, "900 K": 25}, "doping_at_that_power_factor_per_cm3": {"300 K": 1e+21, "600 K": 1e+21, "900 K": 1e+21}, "seebeck_coefficient_at_that_power_factor_microvolt_per_K": {"300 K": 49, "600 K": 92, "900 K": 129}, "with_a_coefficient_of_at_least_100_microvolt_per_K": {"highest_power_factor_over_relaxation_time_1e10_W_per_m_K2_s": {"300 K": 2.3, "600 K": 4.6}, "doping_at_that_power_factor_per_cm3": {"300 K": 1e+19, "600 K": 2e+20}, "seebeck_coefficient_at_that_power_factor_microvolt_per_K": {"300 K": 175, "600 K": 100}}, "gap_of_these_bands_eV": 0.68}, "ground_state": {"method": "r²SCAN+rVV10", "program": "dft", "energy_above_hull_meV_per_atom": 22, "magnetic_order": "none"}, "notes_on_the_results": {"notes": ["The undoped crystal's own electrons and holes change the coefficient by 10 μV/K or more up to 10¹⁸ per cm³ at 600 K and up to 10¹⁹ at 900 K, and the second set's often at heavier doping and lower temperature too. Those values hang on the gap, and on giving electrons and holes the same relaxation time. r²SCAN usually makes a gap too narrow. HSE06 gives these bands a gap of 0.87 eV.", "The bands have a gap of 0.68 eV, against a gap of 0.94 eV without spin–orbit coupling.", "The sums count the calculated bands' states within 1.2 eV of the band edges, with BoltzTraP2's limit on the Fermi function's argument (fd._FD_XMAX) set to 60. For the second set, our script finds the mean squared velocity at each energy in bins of 0.005 meV, on up to eight randomly shifted k-meshes.", "BoltzTraP2 interpolated the bands from 771 k-points that symmetry leaves distinct, and misses further points near the edges by about 1 meV. The crystal's lattice planes lie up to 22.0 Å apart, so each k-point near a band edge was put on a line of 16 across the zone, at right angles to those planes. As a check, the sums were repeated with lines of half as many, and with a Fourier series that is smoother from one line to the next, each time with other random shifts. That changes the given tables of Seebeck coefficients and conductivities by 5% or less, with a coefficient's size taken as at least 86 μV/K and at most 500. Any that it changes by over 5%, or doesn't give, is null, as is an axis's coefficient wherever its conductivity is. So is any mass or power factor that rests on one, or itself changes by over 10%, or whose best doping isn't settled.", "The undoped values hang on the gap, and the coefficient above all on the assumption that electrons and holes have the same relaxation time. At 900 K the two sets disagree even in its sign, so the bands alone don't settle it. At 300 K they hold only for a perfect crystal, since a real one's defects can outnumber so few carriers.", "The values without an axis are for grains of all orientations side by side. It can conduct under 5% as well along c as it does at best, so the coefficient there is of little use, and a few carriers of the other sign can set it.", "The highest power factor is sought among the dopings of 10¹⁷ to 10²¹ per cm³ that give the coefficient the carriers' own sign, and leave the Fermi level within 0.5 eV of the gap. At 300, 600 and 900 K it is still rising at one of those limits. At 300 and 600 K its coefficient is under 100 μV/K in size, so the carriers' own conduction of heat would leave a poor thermoelectric."]}, "run_times": {"this_property": ["r²SCAN single point, 2 runs (9 atoms): 8 s (49 k-points) and 18 s (225 k-points) on 4 vCPUs (AMD EPYC).", "r²SCAN single point with band energies, 2 runs (9 atoms, 144 k-points): 18 s (bands at 11 k-points) and 36 s (bands at 61 k-points) on 4 vCPUs (AMD EPYC).", "r²SCAN+SOC single point with band energies, 3 runs (9 atoms, 144 k-points): from 19 s (bands at 12 k-points) to 25 s (bands at 82 k-points) on 16 vCPUs, summing to 64 s.", "r²SCAN+SOC single point with band energies, 3 runs (9 atoms, 144 k-points): from 1.7 min (bands at 229 k-points) to 4.0 min (bands at 230 k-points) on 16 vCPUs (Intel Xeon), summing to 8.8 min.", "BoltzTraP2, band interpolation and Boltzmann transport, 3 runs (9 atoms, 24 bands): from 21 s (391 irreducible k-points) to 1.9 min (771 irreducible k-points) on 4 vCPUs (AMD EPYC), summing to 3.6 min.", "Together these used 2.9 vCPU-hours."]}}